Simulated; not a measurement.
{"material": "amorphous Zr₈₀Hf₂₀ oxide", "nominal_atomic_percent": {"Hf": 6.67, "O": 66.67, "Zr": 26.67}, "how_its_cells_were_made": "The learned potential PET-MAD-S 1.6 cooled 6 melts of about 102 atoms (starting temperature 3300 to 4200 K) at 74 to 93 K/ps, with its pressure corrected to DFT's, to 45% of their starting temperature, and then to 300 K in a few ps. VASP, in r²SCAN+rVV10 without spin, then relaxed each glass's atoms and volume at 0 K. Springs kept the hot anions from pairing. So fast a quench leaves more disorder than a real glass has, and the composition may really crystallise or unmix.", "cell": "Number 2 of 6. One cell's values scatter about the glass's.", "atoms_in_the_cell": {"Hf": 7, "O": 68, "Zr": 27}, "structure": {"method": "A learned potential's quench, last relaxed in r²SCAN+rVV10 by our DFT code.", "cubic_cell_side_angstrom": 10.881, "positions_angstrom": {"Hf": [[5.09, 10.03, 2.14], [5.42, 1.14, 9.91], [9.5, 4.84, 8.6], [3.03, 1.4, 1.44], [7.21, 8.17, 1.02], [9.54, 7.9, 9.31], [4.28, 6.28, 0.73]], "O": [[5.04, 10.06, 8.82], [4.97, 8.53, 6.35], [8.5, 7.07, 2.07], [10.41, 4.09, 10.27], [7.51, 9.26, 6.61], [8.75, 6.05, 10.35], [7.56, 8.52, 9.83], [2.34, 5.11, 0.29], [3.06, 7.19, 10.12], [1.78, 2.93, 8.38], [1.74, 2.65, 0.2], [4.81, 8.5, 0.61], [2.9, 6.94, 2.07], [0.08, 5.95, 1.61], [8.58, 6.6, 8.03], [10.83, 6.88, 4.3], [4.87, 4.96, 10.09], [7.36, 4.17, 0.42], [1.08, 8.53, 2.54], [10.72, 9.75, 4.38], [5.11, 1.29, 2.49], [1.19, 0.46, 9.65], [6.08, 8.29, 2.78], [2.73, 9.05, 4.75], [10.26, 8.26, 0.51], [10.45, 8.65, 7.29], [10.7, 0.52, 6.71], [5.19, 1.2, 6.1], [7.49, 4.1, 8.45], [1.68, 5.01, 3.72], [7.57, 4.66, 2.93], [7.66, 1.94, 2.84], [5.55, 10.29, 4.27], [2.64, 2.93, 2.69], [6.29, 6.53, 0.52], [9.4, 10.11, 1.93], [8.48, 8.64, 4.34], [3.27, 5.41, 8.04], [6.85, 1.2, 8.49], [0.45, 2.96, 5.48], [6.59, 6.53, 5.32], [2.34, 8.7, 8.16], [6.86, 10.22, 1.11], [1.78, 9.22, 0.11], [6.78, 1.75, 0.31], [1.94, 6.59, 6.0], [3.21, 3.55, 5.72], [0.38, 6.8, 9.53], [10.12, 9.85, 9.4], [3.99, 6.17, 4.54], [9.21, 4.47, 5.47], [5.64, 3.31, 4.01], [9.8, 2.81, 7.98], [9.8, 1.21, 0.04], [5.62, 4.53, 6.45], [0.22, 5.31, 7.39], [10.14, 3.54, 2.08], [3.21, 10.41, 2.46], [5.71, 6.88, 8.28], [4.54, 2.5, 8.64], [4.08, 0.06, 0.17], [2.64, 0.28, 7.29], [1.08, 0.61, 1.87], [4.34, 2.61, 0.29], [7.44, 2.74, 5.77], [2.55, 0.81, 4.85], [4.7, 4.74, 2.06], [8.45, 0.63, 5.23]], "Zr": [[9.97, 8.21, 2.92], [6.39, 8.75, 8.13], [6.12, 3.25, 1.75], [3.51, 9.17, 10.01], [0.84, 10.15, 8.03], [6.4, 1.35, 4.4], [1.1, 4.1, 1.74], [1.75, 6.7, 8.02], [1.54, 10.46, 3.6], [0.18, 2.28, 9.66], [8.28, 0.85, 1.32], [0.29, 5.16, 5.36], [6.16, 2.67, 7.42], [7.23, 4.67, 4.87], [9.39, 9.78, 5.86], [3.71, 4.23, 3.88], [3.9, 10.36, 5.93], [6.78, 5.59, 9.61], [8.94, 5.05, 1.37], [9.5, 2.26, 6.07], [2.13, 7.22, 3.96], [6.55, 8.41, 4.77], [1.29, 7.22, 0.58], [0.05, 10.29, 0.4], [2.09, 2.17, 6.45], [3.21, 3.77, 9.76], [4.58, 6.16, 6.56]]}}, "density": {"method": "The volume that VASP's r²SCAN+rVV10 gave after the learned potential's quench.", "known_error": "It was 4% from the measured density (root mean square) in 45 oxide glasses and dense films.", "g_per_cm3": 6.19}, "thermal_conductivity": {"method": "Calculated by the harmonic theory of Allen and Feldman, in r²SCAN+rVV10 without spin, by our plane-wave PAW DFT code. That relaxed the cell's atoms again at its volume, to 0.003 eV/Å, and found its force constants by perturbation theory, at 500 eV and Γ. They were interpolated to 4×4×4 wavevectors, with the long-ranged forces of the Born charges. A mode's diffusivity sums its couplings to the others by the heat flux, and we gave that sum's delta function a Gaussian's standard deviation of 1.1 meV, which is four spacings of the lower half of the modes. The modes have Bose–Einstein statistics, and the structure is frozen at every temperature. Anharmonicity, the long free paths of sound waves, any electrons' heat and a film's interfaces are left out.", "known_error": "It usually reads low, and it failed its check on films. For about 55 bulk oxide glasses at room temperature, it gave a median 0.8 of the measured value, and 0.65 to 1.1 for eight in ten. About a quarter of those were measured as diffusivities, which we multiplied by our own heat capacities. For 19 oxide and nitride films the median was 0.8 too, but that range was 0.5 to 1.6, and it predicted the changes between one laboratory's films no better than assuming none. In–Zn and In–Ga–Zn oxides read 0.45 to 0.75, and no oxide of Hf or Zr could be checked. Other temperatures are nearly unchecked, and the cold values can be much lower still, as Si₃N₄'s was at 100 K.", "at_300_k_w_per_m_k": 0.964, "along_x_y_and_z_at_300_k_w_per_m_k": [0.992, 0.986, 0.914], "by_temperature_w_per_m_k": {"100 K": 0.456, "150 K": 0.653, "200 K": 0.795, "250 K": 0.894, "300 K": 0.964, "400 K": 1.05, "500 K": 1.1, "600 K": 1.13}}, "dielectric_response": {"method": "Perturbation theory in r²SCAN+rVV10 by our DFT code, on a shifted 2×2×2 mesh, with the ions' part from the harmonic modes at Γ. One soft mode can dominate that part in a cell.", "known_error": "These weren't themselves checked against measurements. In 356 oxide cells both constants were a median 2% above those of a method in VASP, whose static constant erred by about 25% against measured oxides. That one was 1.6 to 1.8 times too high for five of nine films with much La or Zr, and only 0.4 to 0.6 of the four highest measured constants, those of Nb₂O₅, SrTa₂O₆, LaLuO₃ and a bismuth borate.", "electronic_dielectric_constant": 4.6, "static_dielectric_constant": 23.9, "mean_born_charges_e": {"Hf": 4.95, "O": -2.57, "Zr": 5.18}}, "run_times": ["r²SCAN+rVV10 relaxation, perturbation theory with a field and Allen–Feldman sums in our DFT code (102 atoms): 633 s on 16 vCPUs (AMD EPYC)."]}